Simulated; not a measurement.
{"formula": "KHTeOF4", "space_group": "P2_1", "property": "relaxed structure and formation energy", "method": {"name": "r²SCAN", "program": "dft", "known_error": "On oxides and halides in our tests, it missed measured formation enthalpies by 0.07 eV per atom and volumes by 1% on average. Its competing phases and elements may have used one too. Put on one zero, their energies agreed within 0.13 meV per atom in nine of ten, but about one magnetic run in fifty ended in another state."}, "notes": ["The values with spin–orbit coupling rest on a further run, with no atom moved. All the others leave it out.", "The hull is built from a list of measured and predicted phases of these elements, in the same method. Most of those were relaxed by a learned potential and then loosely by DFT, which in a few left the potential's cell as it was.", "A label such as F1 counts that element's sites, in the structure's order.", "Our list of phases has no other structure of this formula, so none was compared.", "The gap of a halide in r²SCAN is typically 25 to 35% too narrow, by our tests."], "caution": "Some of these results are doubtful; see the notes after them.", "structure": {"cell": {"a": 4.965, "b": 6.824, "c": 7.575, "beta": 105.94}, "sites": [["K", "2a", 0.1686, 0, 0.2911], ["H", "2a", 0.25, 0.4582, 0.3713], ["Te", "2a", 0.4436, 0.9358, 0.8294], ["O", "2a", 0.4304, 0.393, 0.3844], ["F", "2a", 0.0866, 0.0158, 0.6321], ["F", "2a", 0.1722, 0.3418, 0.0387], ["F", "2a", 0.3389, 0.6509, 0.7809], ["F", "2a", 0.4009, 0.7038, 0.179]], "relaxed_in": "r²SCAN", "before_relaxation": {"source": "a calculated one from the Materials Project", "space_group": "P2_1", "cell": {"a": 5.041, "b": 6.938, "c": 7.905, "beta": 106.47}, "sites": [["K", "2a", 0.1305, 0, 0.2922], ["H", "2a", 0.2527, 0.4951, 0.3739], ["Te", "2a", 0.4413, 0.9756, 0.8194], ["O", "2a", 0.4478, 0.4515, 0.3935], ["F", "2a", 0.0702, 0.0568, 0.6344], ["F", "2a", 0.1675, 0.3928, 0.0572], ["F", "2a", 0.3423, 0.6922, 0.7713], ["F", "2a", 0.4296, 0.7541, 0.1745]]}}, "values": {"formation_energy_eV_per_atom": -2.184, "energy_above_hull_meV_per_atom": 0, "cohesive_energy_eV_per_atom": 3.66, "band_gap_eV": 5.83, "gap_is_direct": false, "least_direct_gap_eV": 6.04, "density_g_per_cm3": 3.5, "volume_Å3_per_atom": 15.42, "magnetic_order": "none", "formation_energy_with_spin_orbit_eV_per_atom": -2.176, "band_gap_with_spin_orbit_eV": 5.75, "least_direct_gap_with_spin_orbit_eV": 5.94, "dimensions_of_bonding": 3, "is_polar": true, "nearest_neighbours_Å": {"H–O": 0.98, "H–F": 1.71, "Te–O": 1.91, "Te–F": 1.99, "K–F": 2.58}, "neighbours": {"K": "6 F at 2.58 to 3.02 Å and 2 O at 2.80 and 2.98 Å", "H": "1 O at 0.98 Å, facing 1 F at 1.71 Å (O–H···F 165°)", "Te": "1 O at 1.91 Å and 4 F at 1.99 to 2.05 Å", "O": "1 H at 0.98 Å, 1 Te at 1.91 Å and 2 K at 2.80 and 2.98 Å", "F1": "1 H at 1.71 Å (bonded to another atom), 1 Te at 2.05 Å and 1 K at 2.73 Å", "F2 and F3": "1 Te at 2.00 to 2.02 Å and 2 K at 2.64 to 3.02 Å", "F4": "1 Te at 1.99 Å and 1 K at 2.58 Å"}, "lowest_mixture_of_other_formulas": [{"formula": "KTeF5", "space_group": "Pbcm", "share_of_atoms": 0.438, "formation_energy_eV_per_atom": -2.576, "structure_is_from": "the Materials Project"}, {"formula": "KTeOF3", "space_group": "P4_2/n", "share_of_atoms": 0.375, "formation_energy_eV_per_atom": -2.296, "structure_is_from": "the Materials Project"}, {"formula": "H2O", "space_group": "Cmc2_1", "share_of_atoms": 0.188, "formation_energy_eV_per_atom": -1.045, "structure_is_from": "the Materials Project"}], "energy_above_that_mixture_meV_per_atom": 0}, "notes_on_the_results": {"notes": ["DFT reaches this structure both by itself and after a learned potential has taken the relaxation's first steps. No distortion of lower symmetry was looked for, except any that an order of spins or orbitals brings, so the crystal may be unstable against one.", "The crystal's relaxation moved far from the starting structure.", "The formation energy is relative to bcc K, H₂ molecules, trigonal Te, O₂ molecules and F₂ molecules.", "The relaxed crystal is itself among the listed phases, one from the Materials Project, and the Materials Project or the COD lists a sample in its space group.", "No moments survive from a start with parallel spins.", "The band gap is indirect, from a point near k = (0.49, 0.41, −0.03) to the zone-boundary point k = (0, 0, 0.5). The least direct gap lies at the zone-boundary point k = (0.5, 0, 0). Here k is in the reciprocal axes of the conventional cell."]}, "run_times": {"relaxation_and_ground_state": ["r²SCAN single point, 4 runs (16 atoms): from 7 s (24 k-points) to 33 s (144 k-points) on 4 vCPUs (AMD EPYC), summing to 86 s.", "r²SCAN relaxation (16 atoms, 40 k-points, 9 steps): 17 s on 16 vCPUs (AMD EPYC).", "r²SCAN relaxation (16 atoms, 24 k-points, 7 steps): 23 s on 4 vCPUs (AMD EPYC).", "r²SCAN single point with band energies, 2 runs (16 atoms, 40 k-points): 15 s (bands at 104 k-points) and 18 s (bands at 51 k-points) on 16 vCPUs (AMD EPYC).", "r²SCAN single point with band energies (16 atoms, 40 k-points, bands at 25 k-points): 21 s on 4 vCPUs (AMD EPYC).", "r²SCAN+SOC single point with band energies (16 atoms, 24 k-points, bands at 15 k-points): 17 s on 16 vCPUs (AMD EPYC).", "Together these used 27 vCPU-minutes."]}}